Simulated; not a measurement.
{"formula": "Sr4GaMoO8", "space_group": "Cmmm", "property": "magnetic ordering temperature, exchange couplings and magnons", "method": {"name": "r²SCAN+U (U = 2.7 eV on Mo) fit to collinear orders' energies, with a classical Monte Carlo", "program": "The DFT code and UppASD 6.0.2", "known_error": "On oxides and fluorides with a U it was mostly too low, and came within a quarter of the measured ordering temperature for 7 of 9 in our first test but only 1 of 11 in a second, where it gave 0.1 to 2 times the measured one, and it was far too high for a ferromagnetic iodide."}, "notes": ["The couplings are from the energies of collinear orders, with the relaxed crystal held. 10 runs were made, in cells of up to 28 atoms. The k-meshes have 24 points.", "They are fitted to E = −Σ J e·e over pairs of unit vectors, so a positive J favours parallel spins. There are 5 couplings, out to 8.8 Å, which take in those of longer bonds. They have as many terms as there are energies, so nothing tests the fit.", "The magnons are from linear spin-wave theory without anisotropy.", "The Curie–Weiss temperature is much rougher than an ordering temperature, and can have the wrong sign where couplings compete.", "A coupling's neighbours are the number of such pairs that an atom of its first site has, on average.", "With the same couplings, quantum spins S would have mean-field and Curie–Weiss temperatures (S + 1)/S times as large as these classical ones.", "With a U the couplings and magnons may still be too strong. Classical spins order too low, which can hide that in the temperature.", "The remaining notes are on the crystal's structure and ground state.", "The gap in r²SCAN+U may be too narrow, but a U on Mo or W can also open a gap in a crystal that is really a metal.", "r²SCAN+U can choose the wrong magnetic order, or give one to a crystal that really has none.", "A U can give moments to a compound with one d electron that really has none, as it does the metal SrVO₃, and VO₂, whose ions really pair."], "values": {"neel_temperature_K": 3.6, "mean_field_temperature_K": 5.4, "curie_weiss_temperature_K": -4.7, "model_keeps_the_order": true, "magnon_bandwidth_meV": 2.9, "fastest_magnon_speed_km_per_s": 2.4, "slowest_magnon_speed_km_per_s": 0.64, "mean_spins_with_what_they_induce_μB": {"Mo": 1.0}, "chief_couplings": [{"pair": "Mo–Mo", "distance_Å": 5.49, "neighbours": 2, "spins": "parallel", "J_meV": 0.04}, {"pair": "Mo–Mo", "distance_Å": 5.55, "neighbours": 2, "spins": "opposed", "J_meV": -0.01}, {"pair": "Mo–Mo", "distance_Å": 6.89, "neighbours": 4, "spins": "opposed", "J_meV": -0.3}, {"pair": "Mo–Mo", "distance_Å": 7.81, "neighbours": 4, "spins": "opposed", "J_meV": -0.02}, {"pair": "Mo–Mo", "distance_Å": 8.85, "neighbours": 8, "spins": "parallel", "J_meV": 0.0}]}, "structure": {"cell": {"a": 5.487, "b": 12.633, "c": 5.554}, "sites": [["Sr", "4i", 0, 0.3515, 0], ["Sr", "4j", 0, 0.1452, 0.5], ["Ga", "2a", 0, 0, 0], ["Mo", "2c", 0.5, 0, 0.5], ["O", "4i", 0, 0.1579, 0], ["O", "4j", 0, 0.3391, 0.5], ["O", "8o", 0.2549, 0, 0.2508]], "relaxed_in": "r²SCAN+U (U = 2.7 eV on Mo)", "starting_structure": "a guess, made by putting other elements into another crystal's structure, and relaxing or resizing it with learned potentials"}, "ground_state": {"method": "r²SCAN+U", "program": "dft", "energy_above_hull_meV_per_atom": 0, "magnetic_order": "antiferromagnetic"}, "notes_on_the_results": {"notes": ["All of one atom's couplings add up to: Mo +1.40 meV. In such a sum each counts as positive where it favours this order. In the model, parallel spins lie 1.3 meV per spin above this order, with the structure held.", "In the model this order is stable against every small turn, so no spiral, canting or other order lies lower."]}, "run_times": {"this_property": ["r²SCAN+U single point, 6 runs (28 atoms, 24 k-points, spin-polarised): 18 to 38 s each on 4 vCPUs (AMD EPYC), summing to 2.7 min.", "r²SCAN+U single point, 4 runs (28 atoms, 24 k-points, spin-polarised): 11 to 14 s each on 16 vCPUs (AMD EPYC), summing to 51 s.", "UppASD, classical Heisenberg Monte Carlo temperature scan with the model's ground state and spin waves (2 spins and 20 couplings per cell, supercells of some thousands of spins): 27 s on 16 vCPUs (AMD EPYC).", "Together these used 31 vCPU-minutes."]}}